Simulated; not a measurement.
{"formula": "Cu4SiP8", "space_group": "I4_1/a", "property": "point defect", "of": {"defect": "S on P's site", "site": ["P", "16f", 0.0886, 0.1356, 0.3715]}, "method": {"name": "r²SCAN supercell at one k-point, searched from several starting structures in PBEsol, corrected for its size, and set against HSE06's band edges", "program": "VASP 6.6.1, with our DFT code for the band edges and the permittivity, and pydefect 0.10.1 for the correction", "known_error": "Twenty donors' levels were 0.15 eV from measured ones on average, but the seven deeper than 0.1 eV were 0.4 off and the worst 1.4; formation energies were 0.5 eV off for Schottky and Frenkel pairs, nearly all in halides, and a like calculation of neutral oxygen vacancies was 0.8 eV off."}, "notes": ["Charges from +1 to −1 were calculated, in a supercell of 78 atoms whose images lie 12.1 Å apart. There, at one mean-value k-point, away from Γ, VASP relaxed twelve defect structures with PBEsol, and then, with r²SCAN, the best at each charge that the defect held. A relaxation stops, often at its first step in the second functional, once it is predicted to gain under 4 meV more in the first or 8 meV in the second, and that gain is counted. One that runs out of steps may have up to 50 meV left. The size correction (after Kumagai and Oba) uses a static permittivity of 15.1 to 15.5 by axis. Of two sites it is on the one that is lowest at a charge of +1, by 0.58 eV in PBEsol. Its other charges were started only there, and on another site its levels may differ.", "The remaining notes are on the crystal's structure and ground state.", "The gap in r²SCAN is typically 20 to 30% too narrow, by our tests."], "caution": "Some of these results are doubtful; see the notes after them.", "structure": {"origin_choice": 2, "cell": {"a": 12.182, "c": 5.7}, "sites": [["Cu", "16f", 0.0121, 0.0481, 0.6893], ["Si", "4a", 0, 0.25, 0.125], ["P", "16f", 0.0886, 0.1356, 0.3715], ["P", "16f", 0.1536, 0.4776, 0.1041]], "relaxed_in": "r²SCAN", "starting_structure": "a calculated one from the Materials Project"}, "values": {"host_band_gap_eV": 1.92, "stable_charges": [1, 0, -1], "transition_levels": [{"charges": "+1/0", "above_valence_band_eV": 1.27, "below_conduction_band_eV": 0.66}, {"charges": "0/-1", "above_valence_band_eV": 1.48, "below_conduction_band_eV": 0.44}], "formation_energy_with_fermi_level_at_valence_band_top_eV": {"+1": 0.24, "0": 1.5, "-1": 2.99}, "formation_energy_with_fermi_level_in_mid_gap_eV": 1.2, "growth_for_these_energies": {"favours_the_defect": "most", "chemical_potentials_from_elements_at_0_K_eV": {"S": -0.91, "P": -0.22}, "in_equilibrium_with": ["the phases into which the crystal would decompose, in its place", "solid Cu₂P from Alexandria", "solid CuP₂ from the Materials Project", "solid CuSi₂P₃ from Alexandria", "solid Cu₅Si₂S₇ (structure by analogy)"]}, "unpaired_electrons": {"+1": 0, "0": 1, "-1": 0}, "capture_of_a_carrier": {"charge_before": 0, "captures": "hole", "zero_phonon_line_eV": 1.27, "relaxation_energy_eV": 0.46, "mean_phonon_energy_meV": 24, "huang_rhys_factor": 19.3, "classical_barrier_to_nonradiative_capture_eV": 0.36, "emission_peak_if_radiative_eV": 0.81, "emission_width_at_300_K_eV": 0.37}}, "ground_state": {"method": "r²SCAN", "program": "our DFT code", "energy_above_hull_meV_per_atom": 8, "magnetic_order": "none"}, "notes_on_the_results": {"notes": ["Aligned by the mean electrostatic potential, HSE06's valence-band top lies 0.41 eV below r²SCAN's, and its conduction-band bottom 0.08 eV above r²SCAN's, whose gap is 1.43 eV with the supercell's settings. Unless it is said below, a deep level stays put while those edges move, so its depth changes by that edge's shift.", "At a charge of +1, it has 1 P at 2.17 Å, 1 Si at 2.27 Å and 2 Cu at 2.34 to 2.41 Å, where P had 1 P at 2.18 Å, 1 Si at 2.25 Å and 3 Cu at 2.30 to 2.58 Å (of which 1 Cu is now 3.12 Å away). At a charge of 0, with one unpaired electron and 66% of the atoms' spin on one P and one S, it has 1 Si at 2.17 Å, 2 Cu at 2.30 Å and 1 P at 2.63 Å, where P had 1 P at 2.18 Å, 1 Si at 2.25 Å and 3 Cu at 2.30 to 2.58 Å (of which 1 Cu is now 3.04 Å away). At a charge of −1, it has 1 Si at 2.12 Å and 2 Cu at 2.27 Å, where P had 1 P at 2.18 Å, 1 Si at 2.25 Å and 3 Cu at 2.30 to 2.58 Å (of which 1 Cu is now 3.28 Å away and 1 P is now 2.91 Å away), and lies 0.7 Å off the site.", "These energies put the crystal 8 meV per atom above its competing phases of other formulas, which is within the functional's error, so it is taken as level with them, which narrows the chemical potentials' range or fixes them.", "At a charge of 0 the defect can capture a hole from the valence-band top, which frees 1.27 eV. The atoms then move, by 2.7 amu^½ Å in mass-weighted distance, and give 0.46 eV to phonons, so the emission peaks at 0.81 eV. By the forces that set off that motion, the phonons' mean energy is 24 meV, and so the Huang–Rhys factor is 19. That makes the band 0.25 eV wide at half its height in the cold, and 0.37 eV at 300 K. The two states' parabolas cross 0.36 eV up, which is the classical barrier to capture without light. Any error in HSE06's gap passes into these energies. Stiff modes rule the phonons' mean energy, so the Huang–Rhys factor is a lower bound. In our tests in GaN, this method's emission peaks were 0.15 to 0.9 eV too low.", "The charge 0 is stable by only 0.11 eV, which is within this method's error, so it may not be stable at all. Only the nearest neighbours are listed, so longer bonds may be left out."]}, "run_times": {"this_property": ["Our DFT code, r²SCAN single point (26 atoms, 24 k-points): 16 s on 4 vCPUs (AMD EPYC).", "Our DFT code, HSE06 single point with band energies (26 atoms, 45 k-points, bands at 4 k-points): 5.0 min on 16 vCPUs (AMD EPYC).", "Our DFT code, r²SCAN single point with band energies (26 atoms, 45 k-points, bands at 4 k-points): 15 s on 4 vCPUs (AMD EPYC).", "Our DFT code, r²SCAN DFPT Γ-point phonons, permittivity and Born charges with their ground state (26 atoms, 45 k-points, further k-points of its own for the field's response): 1.7 min on 16 vCPUs (AMD EPYC).", "pydefect, finite-size charge corrections, 13 runs: 2 to 3 s each on 4 vCPUs (AMD EPYC), summing to 27 s.", "Its runs, timed or not, include those on the perfect crystal, and any on an element, but not those behind its hull of competing phases."]}}